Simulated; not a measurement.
{"formula": "BaYPt", "space_group": "P4/nmm", "property": "relaxed structure and formation energy", "method": {"name": "r²SCAN", "program": "our DFT code", "known_error": "On alloys and other crystals with few anions or none in our tests, it missed measured formation enthalpies by 0.05 eV per atom and volumes by 1.5% on average. Its competing phases and elements may have used any of our builds. Put on one zero, their energies agreed within 0.13 meV per atom in nine of ten, but about one magnetic run in fifty ended in another state."}, "notes": ["A learned potential took the relaxation's first steps, and DFT finished it. No distortion of lower symmetry was looked for, except any that an order of spins or orbitals brings, so the crystal may be unstable against one.", "The values with spin–orbit coupling rest on a further run, with no atom moved and the spins started along c. All the others leave it out. In our tests on six compounds, our DFT code and VASP differed by 0.01 eV per atom on average in the coupling's effect on the formation energy.", "The hull is built from a list of measured and predicted phases of these elements, in the same method. Most of those were relaxed by a learned potential and then loosely by DFT, which in a few left the potential's cell as it was.", "In our tests the cohesive energies of 22 transition metals missed by 0.4 eV per atom on average, and a compound carries its elements' errors in proportion.", "The states at the Fermi level are averaged over about 0.1 eV.", "The formation energy is relative to bcc Ba, hcp Y (ferromagnetic in r²SCAN, unlike the real metal; the moments lower that metal by about 40 meV per Y atom) and fcc Pt.", "Our list of phases has no other structure of this formula, so none was compared."], "caution": "Some of these results are doubtful; see the notes after them.", "values": {"formation_energy_eV_per_atom": -0.828, "energy_above_hull_meV_per_atom": 73, "cohesive_energy_eV_per_atom": 4.77, "band_gap_eV": 0.0, "states_at_fermi_level_per_eV_per_atom": 1.15, "unenhanced_sommerfeld_coefficient_mJ_per_K2_per_mol_of_atoms": 2.72, "density_g_per_cm3": 7.42, "volume_Å3_per_atom": 31.43, "magnetic_order": "ferromagnetic", "kind_of_order_is_decided_in_this_method": false, "net_moment_μB_per_formula_unit": 0.14, "formation_energy_with_spin_orbit_eV_per_atom": -0.813, "band_gap_with_spin_orbit_eV": 0.0, "dimensions_of_bonding": 3, "is_polar": false, "nearest_neighbours_Å": {"Y–Pt": 2.87, "Ba–Pt": 3.21}, "neighbours": {"Ba": "5 Pt (1 at 3.21 and 4 at 3.86 Å), 4 Y at 3.82 Å and 4 Ba at 3.94 Å", "Y": "4 Pt at 2.87 Å, 4 Y at 3.56 Å and 4 Ba at 3.82 Å [distorted cuboctahedron]", "Pt": "4 Y at 2.87 Å and 5 Ba (1 at 3.21 and 4 at 3.86 Å)"}, "lowest_mixture_of_other_formulas": [{"formula": "YPt", "space_group": "Pnma", "share_of_atoms": 0.667, "formation_energy_eV_per_atom": -1.351, "structure_is_from": "the Materials Project"}, {"formula": "Ba", "share_of_atoms": 0.333}], "energy_above_that_mixture_meV_per_atom": 73}, "structure": {"origin_choice": 2, "cell": {"a": 5.028, "c": 7.461}, "sites": [["Ba", "2c", 0.25, 0.25, 0.3859], ["Y", "2a", 0.75, 0.25, 0], ["Pt", "2c", 0.25, 0.25, 0.8157]], "relaxed_in": "r²SCAN", "before_relaxation": {"source": "a calculated one from the Alexandria database", "space_group": "P4/nmm", "origin_choice": 2, "cell": {"a": 5.013, "c": 7.634}, "sites": [["Ba", "2c", 0.25, 0.25, 0.3796], ["Y", "2a", 0.75, 0.25, 0], ["Pt", "2c", 0.25, 0.25, 0.813]]}}, "notes_on_the_results": {"notes": ["The magnetic order is undecided, since the lowest states are too close to rank with confidence. DFT often gives a metal weak moments that the real one lacks, so this one's may not be real.", "Its states at the Fermi level have no value with spin–orbit coupling, since the ground state and the further runs with it and without it don't all have the same net moment, which may or may not be the coupling's doing."]}, "run_times": {"relaxation_and_ground_state": ["The learned potential PET-MAD, first guess at the structure, which DFT may not use (6 atoms): 10 s on 4 vCPUs (AMD EPYC).", "Our DFT code, r²SCAN single point, 11 runs: from 5 s (6 atoms, 245 k-points, light settings) to 56 s (6 atoms, 245 k-points, spin-polarised, light settings) on 4 vCPUs, summing to 3.6 min.", "Our DFT code, r²SCAN relaxation (6 atoms, 192 k-points, spin-polarised, 5 steps): 14 s on 16 vCPUs (AMD EPYC).", "Our DFT code, r²SCAN single point with band energies (6 atoms, 490 k-points, bands at 144 k-points, spin-polarised): 15 s on 16 vCPUs (AMD EPYC).", "Our DFT code, r²SCAN single point with density of states (6 atoms, 108 k-points, 864-point k-mesh for the density of states, spin-polarised): 23 s on 4 vCPUs (AMD EPYC).", "Our DFT code, r²SCAN+SOC single point with density of states (6 atoms, 108 k-points, 864-point k-mesh for the density of states): 34 s on 16 vCPUs (AMD EPYC).", "Together these used 33 vCPU-minutes."]}}